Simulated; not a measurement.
{"material": "amorphous Hf₀.₇Y₀.₃O₁.₁₃N₀.₄₈ on monolayer WSe₂", "family": "amorphous insulators on monolayer channels", "design": {"channel": "WSe2", "host": "Hf", "guest": "Y", "share": 0.3, "nitrogen": 0.3}, "what": "one cell of amorphous Hf₀.₇Y₀.₃O₁.₁₃N₀.₄₈", "formula": "Hf28Y12N20O44", "method": "Quenched from the melt with the learned potential PET-MAD, which also gave the vibrations, and relaxed with its cell in r²SCAN (our DFT code). The gap with vibrations is from one snapshot, so its difference from the gap at rest is noisy. A gap is at Γ. It passes over one filled level for every 20 anions, and up to as many empty ones that are spread over fewer than ten atoms. The optical permittivity is from r²SCAN in VASP.", "check_against_measurements": {"summary": "This method failed its check, against 20 barriers for holes by photoemission on MoS₂ and WS₂ of one or more layers. A change of insulator was 1.31 eV off (root mean square), where 0.5 was allowed and predicting no change gives 1.28. The values were 1.0 eV off, and the worst, one each of TiO₂ and ZnO, 2.5 eV. Three changes of channel on silica were 0.95 eV off, against 0.57. Six conduction edges by internal photoemission were from 0.4 eV too low to 1.4 eV too high. These figures are from before hydrogen was tethered to the anions in the melt. The channel's gap, which the barrier for electrons subtracts, is unchecked, as are the density, the permittivity and the bonds.", "properties": {}}, "caveats": ["By our own rule, a cell is partly crystallised if its cations' strongest Bragg peak is over half a perfect crystal's. Glassy ones have 0.15 to 0.4 of it, and some lie between.", "The hybrid's gaps of these glasses can miss those of real films by about 2 eV either way. Silica's is 9.9 eV against a measured 8.9 (Afanas'ev and Stesmans, 2000)."], "quench_ps": 13.8, "partly_crystallised": false, "density_g_cm3": 8.221, "optical_permittivity_zz": 4.898, "gap_ev": {"r2scan": 2.981, "hse06": 3.768, "dielectric_dependent_pbe0": 4.148, "dielectric_dependent_pbe0_with_vibrations": 4.141}, "cations": {"Hf": {"anions_around": 6.071, "median_bond_angstrom": 2.138}, "Y": {"anions_around": 6.5, "median_bond_angstrom": 2.328}}, "largest_force_left_ev_angstrom": 0.032, "structure_from_learned_potential": {"lattice_angstrom": [[11.238, 0.0, 0.0], [0.0, 11.238, 0.0], [0.0, 0.0, 11.238]], "sites_fractional": [["O", 0.9239, 0.0519, 0.0195], ["O", 0.3012, 0.1312, 0.5642], ["O", 0.8448, 0.9147, 0.1697], ["O", 0.6248, 0.4713, 0.2593], ["N", 0.1685, 0.4576, 0.2264], ["O", 0.1421, 0.6427, 0.4721], ["Y", 0.6449, 0.8764, 0.1834], ["Y", 0.1772, 0.3563, 0.8153], ["Hf", 0.4673, 0.0656, 0.614], ["O", 0.5098, 0.6242, 0.8853], ["Hf", 0.6735, 0.1354, 0.906], ["O", 0.745, 0.2368, 0.0434], ["N", 0.3964, 0.496, 0.1209], ["Y", 0.5336, 0.4224, 0.8601], ["Y", 0.8911, 0.3123, 0.3622], ["O", 0.601, 0.8131, 0.7603], ["Hf", 0.8431, 0.8873, 0.9778], ["Y", 0.1744, 0.2732, 0.4933], ["N", 0.5574, 0.1712, 0.483], ["O", 0.7197, 0.8625, 0.3689], ["Hf", 0.5928, 0.3346, 0.3901], ["Hf", 0.6834, 0.0334, 0.4287], ["Hf", 0.0159, 0.8335, 0.2019], ["O", 0.5229, 0.2457, 0.9646], ["N", 0.1017, 0.6946, 0.7522], ["N", 0.7376, 0.3587, 0.5005], ["Hf", 0.4706, 0.7822, 0.6164], ["O", 0.3551, 0.9278, 0.6695], ["O", 0.7195, 0.2609, 0.2642], ["N", 0.1615, 0.7239, 0.239], ["Hf", 0.7153, 0.9381, 0.6897], ["O", 0.5637, 0.6238, 0.5896], ["O", 0.554, 0.3712, 0.6768], ["N", 0.8097, 0.0992, 0.5936], ["Y", 0.0331, 0.3736, 0.0937], ["N", 0.2334, 0.2415, 0.0536], ["Hf", 0.068, 0.5572, 0.6164], ["N", 0.3481, 0.7371, 0.0413], ["O", 0.8597, 0.8757, 0.5845], ["Hf", 0.8499, 0.763, 0.4343], ["N", 0.584, 0.0998, 0.746], ["N", 0.9889, 0.4698, 0.7634], ["O", 0.9135, 0.6452, 0.5693], ["Y", 0.742, 0.5362, 0.586], ["Hf", 0.1972, 0.0449, 0.6937], ["Hf", 0.3102, 0.3436, 0.1921], ["Hf", 0.0941, 0.0793, 0.9777], ["N", 0.047, 0.9878, 0.8165], ["O", 0.73, 0.6336, 0.4215], ["O", 0.9198, 0.6875, 0.2817], ["Y", 0.2215, 0.8151, 0.4241], ["O", 0.7244, 0.5228, 0.7899], ["Hf", 0.0143, 0.6211, 0.9014], ["Hf", 0.2412, 0.6026, 0.1216], ["N", 0.7757, 0.2541, 0.7951], ["N", 0.0628, 0.1617, 0.6399], ["O", 0.8411, 0.0827, 0.3525], ["O", 0.2597, 0.9938, 0.9539], ["O", 0.9214, 0.4705, 0.2342], ["O", 0.284, 0.2419, 0.3353], ["O", 0.7997, 0.0151, 0.8316], ["O", 0.206, 0.4263, 0.6258], ["Hf", 0.8389, 0.6162, 0.1216], ["Hf", 0.6809, 0.2387, 0.6336], ["O", 0.3034, 0.9377, 0.293], ["N", 0.7064, 0.7294, 0.0343], ["O", 0.5298, 0.7278, 0.2173], ["Y", 0.4024, 0.4887, 0.6147], ["O", 0.4064, 0.7559, 0.4531], ["Hf", 0.9685, 0.0446, 0.491], ["Y", 0.5415, 0.6228, 0.3767], ["O", 0.6023, 0.0416, 0.2721], ["Y", 0.4148, 0.0967, 0.305], ["O", 0.6894, 0.9995, 0.0277], ["O", 0.46, 0.4469, 0.4346], ["O", 0.4174, 0.0332, 0.1082], ["O", 0.6379, 0.4835, 0.0211], ["Hf", 0.3613, 0.1458, 0.9727], ["O", 0.4832, 0.2709, 0.2227], ["N", 0.9588, 0.7389, 0.0455], ["Hf", 0.9287, 0.1396, 0.7575], ["N", 0.8469, 0.7797, 0.8177], ["Hf", 0.0606, 0.5613, 0.3285], ["O", 0.9549, 0.2235, 0.1819], ["O", 0.1168, 0.9595, 0.1208], ["O", 0.2725, 0.1734, 0.8112], ["O", 0.1065, 0.9241, 0.5799], ["O", 0.9973, 0.887, 0.3796], ["Hf", 0.6208, 0.3423, 0.1295], ["Hf", 0.8215, 0.1134, 0.1656], ["Hf", 0.6859, 0.6888, 0.8573], ["Hf", 0.9958, 0.8352, 0.715], ["O", 0.3505, 0.4539, 0.8135], ["Hf", 0.2926, 0.8986, 0.115], ["O", 0.0194, 0.2427, 0.899], ["O", 0.0258, 0.4371, 0.4607], ["N", 0.8989, 0.5015, 0.9981], ["O", 0.0342, 0.1812, 0.4071], ["Y", 0.3044, 0.6487, 0.8536], ["Hf", 0.5104, 0.6273, 0.0722], ["O", 0.3466, 0.6676, 0.673], ["Hf", 0.8507, 0.4096, 0.8529], ["N", 0.582, 0.9338, 0.5561], ["N", 0.1592, 0.5406, 0.9685]]}, "structure_after_r2scan": {"lattice_angstrom": [[11.166, 0.256, 0.036], [0.256, 11.066, -0.068], [0.036, -0.068, 11.53]], "sites_fractional": [["O", 0.9164, 0.0501, 0.0133], ["O", 0.2981, 0.1282, 0.5597], ["O", 0.8364, 0.9246, 0.1689], ["O", 0.6202, 0.477, 0.2547], ["N", 0.1686, 0.4607, 0.2177], ["O", 0.1435, 0.6388, 0.4713], ["Y", 0.6333, 0.8852, 0.1752], ["Y", 0.1841, 0.3621, 0.8172], ["Hf", 0.4675, 0.0719, 0.6143], ["O", 0.5134, 0.6279, 0.8899], ["Hf", 0.6736, 0.1343, 0.9026], ["O", 0.7386, 0.2304, 0.0438], ["N", 0.3999, 0.4917, 0.1187], ["Y", 0.54, 0.4216, 0.8579], ["Y", 0.8941, 0.3144, 0.3585], ["O", 0.6135, 0.8047, 0.7537], ["Hf", 0.8381, 0.8844, 0.9802], ["Y", 0.1716, 0.2735, 0.4941], ["N", 0.557, 0.1759, 0.4866], ["O", 0.7179, 0.8584, 0.3635], ["Hf", 0.5928, 0.3338, 0.3855], ["Hf", 0.6841, 0.0302, 0.4256], ["Hf", 0.0112, 0.836, 0.2062], ["O", 0.5168, 0.242, 0.9626], ["N", 0.1035, 0.6919, 0.7498], ["N", 0.7376, 0.354, 0.4954], ["Hf", 0.4714, 0.7851, 0.6174], ["O", 0.3606, 0.9343, 0.6776], ["O", 0.7233, 0.2678, 0.2576], ["N", 0.1621, 0.7258, 0.2406], ["Hf", 0.7108, 0.9402, 0.6876], ["O", 0.5638, 0.624, 0.5838], ["O", 0.562, 0.3826, 0.675], ["N", 0.8151, 0.0955, 0.5979], ["Y", 0.0365, 0.3705, 0.0926], ["N", 0.2335, 0.2441, 0.0519], ["Hf", 0.0699, 0.5573, 0.6177], ["N", 0.3462, 0.7351, 0.044], ["O", 0.854, 0.8663, 0.588], ["Hf", 0.8475, 0.7581, 0.4373], ["N", 0.5856, 0.1026, 0.7428], ["N", 0.994, 0.4699, 0.7637], ["O", 0.9122, 0.6385, 0.5706], ["Y", 0.7414, 0.5322, 0.5894], ["Hf", 0.1964, 0.0447, 0.691], ["Hf", 0.3117, 0.3425, 0.1889], ["Hf", 0.0875, 0.0767, 0.976], ["N", 0.0528, 0.9901, 0.8141], ["O", 0.7339, 0.6274, 0.4255], ["O", 0.9193, 0.689, 0.2838], ["Y", 0.2151, 0.8147, 0.4231], ["O", 0.7307, 0.5195, 0.7915], ["Hf", 0.0095, 0.6249, 0.8999], ["Hf", 0.239, 0.6024, 0.1156], ["N", 0.771, 0.2561, 0.7937], ["N", 0.0588, 0.1643, 0.6378], ["O", 0.8389, 0.0895, 0.3571], ["O", 0.2572, 0.9895, 0.9649], ["O", 0.9256, 0.4697, 0.2326], ["O", 0.2807, 0.2485, 0.3339], ["O", 0.8027, 0.0086, 0.8271], ["O", 0.2106, 0.4233, 0.6269], ["Hf", 0.8422, 0.617, 0.1239], ["Hf", 0.6815, 0.2412, 0.6301], ["O", 0.2958, 0.9411, 0.2972], ["N", 0.7073, 0.7287, 0.0379], ["O", 0.5272, 0.7334, 0.2167], ["Y", 0.4037, 0.4936, 0.6129], ["O", 0.4041, 0.762, 0.459], ["Hf", 0.9712, 0.0464, 0.4913], ["Y", 0.5451, 0.6301, 0.3767], ["O", 0.6022, 0.0493, 0.2762], ["Y", 0.4082, 0.0961, 0.3117], ["O", 0.6752, 0.9883, 0.0107], ["O", 0.4638, 0.455, 0.4339], ["O", 0.4161, 0.0269, 0.116], ["O", 0.6378, 0.4795, 0.0186], ["Hf", 0.3599, 0.138, 0.9744], ["O", 0.4847, 0.2697, 0.2296], ["N", 0.9591, 0.7373, 0.0537], ["Hf", 0.9247, 0.1367, 0.7527], ["N", 0.8604, 0.7679, 0.8298], ["Hf", 0.0637, 0.5606, 0.3286], ["O", 0.9615, 0.218, 0.1798], ["O", 0.108, 0.9594, 0.1213], ["O", 0.2717, 0.1668, 0.8144], ["O", 0.1054, 0.9218, 0.5812], ["O", 0.9953, 0.8856, 0.3831], ["Hf", 0.6131, 0.3451, 0.129], ["Hf", 0.8238, 0.1192, 0.1677], ["Hf", 0.6894, 0.6832, 0.863], ["Hf", 0.994, 0.8349, 0.7168], ["O", 0.3558, 0.4572, 0.8085], ["Hf", 0.2872, 0.8978, 0.1239], ["O", 0.0115, 0.2505, 0.9017], ["O", 0.0299, 0.4339, 0.4542], ["N", 0.9008, 0.5027, 0.9969], ["O", 0.0381, 0.1769, 0.4057], ["Y", 0.3052, 0.6537, 0.8546], ["Hf", 0.5106, 0.6274, 0.0754], ["O", 0.3505, 0.6746, 0.6782], ["Hf", 0.8653, 0.4011, 0.8566], ["N", 0.5827, 0.9348, 0.5556], ["N", 0.1634, 0.5434, 0.9624]]}, "run_times": ["r²SCAN and HSE06 on the channel in our DFT code, 2 runs (3 to 12 atoms): 24 to 45 s each on 16 vCPUs (AMD EPYC, Intel Xeon).", "melt, quench and vibrations of the glass with PET-MAD, 6 runs (104 atoms): 1,529 to 2,790 s each on 4 vCPUs (AMD EPYC).", "r²SCAN relaxation of the glass in our DFT code, 6 runs (104 atoms): 143 to 904 s each on 16 vCPUs (AMD EPYC, Intel Xeon).", "levels of the glass in our DFT code, once with HSE06 and twice with dielectric-dependent PBE0, 6 runs (104 atoms): 432 to 828 s each on 16 vCPUs (AMD EPYC, Intel Xeon).", "melt and quench of the film with PET-MAD, 16 runs (134 atoms): 1,832 to 3,941 s each on 4 vCPUs (AMD EPYC).", "relaxation of the sheet on the film with PET-MAD and D3, 16 runs (170 atoms): 437 to 946 s each on 4 vCPUs (AMD EPYC).", "r²SCAN+rVV10 relaxation of the stack in our DFT code, 16 runs (170 atoms): 100 to 447 s each on 16 vCPUs (AMD EPYC, Intel Xeon)."]}